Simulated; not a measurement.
{"formula": "Nb6CP2", "space_group": "P2_1/c", "property": "optical response and colour of a metal", "method": {"name": "r²SCAN", "program": "dft", "known_error": "In our tests on 21 metals, its reflectance near 633 nm missed the measured one by 4 percentage points in the median, but by 19 to 28 in copper, TiN and AuAl₂, and in an earlier test by 38 in VN."}, "notes": ["The spectrum is that of independent particles, without local fields or spin–orbit coupling. The free electrons' damping isn't calculated, but taken as 0.1 eV. The transitions between bands are smeared by 0.1 eV, and their lifetimes, which would smooth peaks and dips, are left out.", "A reflectance is a flat surface's at normal incidence, and the colour is that of its mirror reflection in daylight. They and ε are means over polarisations. The film is free-standing and has that mean ε, and the sunlight is AM1.5G. The sphere is far smaller than the wavelength, and a value for a range is a mean over photon energy.", "The lowest plasmon is taken as the first energy at which ε₁ rises through zero with an ε₂ under 2, or under 5 if that zero is sharp. The strongest peak of energy loss can lie far higher. Over 8 eV ε₁ often grazes zero, so the plasmon can be many eV wide, and another zero could have counted. Its energy hasn't been tested against measurement."], "values": {"unscreened_plasma_energy_of_free_electrons_eV": 2.63, "least_unscreened_plasma_energy_over_polarisations_eV": 2.26, "polarisation_of_plasmon_and_onset": "in the direction in which the crystal conducts best", "lowest_plasmon_eV": 21.06, "interband_onset_eV": null, "reflectance_percent": {"450 nm": 54, "550 nm": 55, "633 nm": 56, "650 nm": 57}, "permittivity_at_633_nm": {"ε1": 1.8, "ε2": 25}, "interband_ε2": {"0.5 eV": 92, "0.75 eV": 62, "1 eV": 48, "1.25 eV": 37, "1.5 eV": 32, "2 eV": 25, "3 eV": 18, "5 eV": 12}, "colour_CIELAB": {"L*": 79, "a*": 1, "b*": 1, "C*": 1}, "sunlight_absorbed_by_an_opaque_piece_percent": 40, "daylight_through_a_10_nm_film_percent": 19, "width_of_hyperbolic_range_eV": 0.0, "absorption_of_a_small_sphere_in_water_um2_per_um3": {"400 to 700 nm": 12, "700 to 1350 nm": 4.1}, "mean_interband_ε2_from_800_to_2500_nm": 51}, "structure": {"cell": {"a": 5.487, "b": 6.336, "c": 9.614, "beta": 124.07}, "sites": [["Nb", "4e", 0.1175, 0.0245, 0.2572], ["Nb", "4e", 0.2087, 0.6895, 0.0562], ["Nb", "4e", 0.3916, 0.1745, 0.0531], ["C", "2a", 0, 0, 0], ["P", "4e", 0.3136, 0.1173, 0.7511]], "relaxed_in": "r²SCAN", "starting_structure": "a calculated one from the Alexandria database"}, "ground_state": {"method": "r²SCAN", "program": "dft", "energy_above_hull_meV_per_atom": 80, "magnetic_order": "none"}, "notes_on_the_results": {"notes": ["The free electrons' plasma energy is 2.63 eV (2.9 nearly perpendicular to the ab plane, 2.7 along b and 2.3 at 7° from a). The plasmon is given for light polarised in the direction in which the crystal conducts best. That polarisation's ε₁ first rises through zero at 0.83 eV, but with an ε₂ of 60 that is too damped to count as a plasmon. The lowest zero that is sharp, or has little loss, is the plasmon at 21.06 eV.", "For light polarised in the direction in which the crystal conducts best, the ε₂ of the transitions between bands is already over 1 at 0.3 eV, the lowest energy that is looked at, so no onset is given. A clear window, in which it stays under 1 just above the plasmon, is looked for only where the plasmon lies under 5 eV.", "At 633 nm, depending on the polarisation, the reflectance runs from 55 to 58%, a contrast of 3 points.", "The absorption of a small sphere of it in water has no strong, clear peak between 0.5 and 5 eV, but rises to 41 μm² per μm³ by 5 eV. The sphere's plasmon needs ε₁ near −3.5 and a small ε₂.", "From 0.31 eV to 1.90 eV, ε₁ is negative for one polarisation and positive for another, and that is the widest of several such stretches. But to count as hyperbolic it has to be larger in size than ε₂ in both, and no such range is 0.05 eV wide. Within that stretch it comes nearest at 0.40 eV, where ε is −19 + 114i at 23° from c and 18 + 102i at 11° from a."]}, "run_times": {"this_property": ["r²SCAN single point with independent-particle optics (18 atoms, 240 k-points, 120-point k-mesh for the optics, 238 bands, k·p interpolation between the k-points): 1.9 min on 16 vCPUs (Intel Xeon)."]}}